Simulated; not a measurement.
{"formula": "La2Ag4Zn3Al", "space_group": "P-4m2", "property": "relaxed structure and formation energy", "method": {"name": "r²SCAN", "program": "dft", "known_error": "On alloys and other crystals with few anions or none in our tests, it missed measured formation enthalpies by 0.05 eV per atom and volumes by 1.5% on average. Its competing phases and elements may have used any of our builds. Put on one zero, their energies agreed within 0.13 meV per atom in nine of ten, but about one magnetic run in fifty ended in another state."}, "notes": ["The hull is built from a list of measured and predicted phases of these elements, in the same method. Most of those were relaxed by a learned potential and then loosely by DFT, which in a few left the potential's cell as it was.", "In our tests the cohesive energies of 22 transition metals missed by 0.4 eV per atom on average, and a compound carries its elements' errors in proportion.", "The states at the Fermi level are averaged over about 0.1 eV.", "A label such as Ag1 counts that element's sites, in the structure's order.", "The formation energy is relative to double hcp La, fcc Ag, hcp Zn and fcc Al.", "Our list of phases has no other structure of this formula, so none was compared."], "values": {"formation_energy_eV_per_atom": -0.278, "energy_above_hull_meV_per_atom": 61, "cohesive_energy_eV_per_atom": 3.01, "band_gap_eV": 0.0, "states_at_fermi_level_per_eV_per_atom": 0.71, "unenhanced_sommerfeld_coefficient_mJ_per_K2_per_mol_of_atoms": 1.68, "density_g_per_cm3": 7.34, "volume_Å3_per_atom": 21.08, "magnetic_order": "none", "dimensions_of_bonding": 3, "is_polar": false, "nearest_neighbours_Å": {"Ag–Zn": 2.57, "Ag–Al": 2.62, "La–Ag": 3.36}, "neighbours": {"La": "8 Ag (4 at 3.36 and 4 at 3.53 Å), 6 Zn (4 at 3.38 and 2 at 3.46 Å) and 2 Al at 3.46 Å", "Ag1 and Ag2": "4 Zn at 2.64 Å, 4 Ag at 3.12 Å and 4 La at 3.53 Å [distorted cuboctahedron]", "Ag3": "3 Zn (1 at 2.57 and 2 at 2.62 Å), 2 Al at 2.62 Å and 4 La at 3.36 Å", "Zn1": "4 Ag at 2.62 Å, 4 Al at 3.12 Å and 4 La at 3.46 Å [distorted cuboctahedron]", "Zn2": "5 Ag (1 at 2.57 and 4 at 2.64 Å) and 4 La at 3.38 Å", "Al": "4 Ag at 2.62 Å, 4 Zn at 3.12 Å and 4 La at 3.46 Å [distorted cuboctahedron]"}, "lowest_mixture_of_other_formulas": [{"formula": "La14Ag51", "space_group": "P-6", "share_of_atoms": 0.499, "formation_energy_eV_per_atom": -0.253, "structure_is_from": "the Materials Project"}, {"formula": "LaZn2Al2", "space_group": "I4/mmm", "share_of_atoms": 0.25, "formation_energy_eV_per_atom": -0.507, "structure_is_from": "the Materials Project"}, {"formula": "LaZn4", "space_group": "Cmcm", "share_of_atoms": 0.17, "formation_energy_eV_per_atom": -0.372, "structure_is_from": "the Materials Project"}, {"formula": "La2Ag2Zn15", "space_group": "R-3m", "share_of_atoms": 0.081, "formation_energy_eV_per_atom": -0.282, "structure_is_from": "Alexandria"}], "energy_above_that_mixture_meV_per_atom": 61}, "structure": {"cell": {"a": 4.407, "c": 10.854}, "sites": [["La", "2g", 0, 0.5, 0.2547], ["Ag", "1a", 0, 0, 0], ["Ag", "1b", 0.5, 0.5, 0], ["Ag", "2g", 0, 0.5, 0.6302], ["Zn", "1c", 0.5, 0.5, 0.5], ["Zn", "2g", 0, 0.5, 0.8668], ["Al", "1d", 0, 0, 0.5]], "relaxed_in": "r²SCAN", "before_relaxation": {"source": "a calculated one from the Alexandria database", "space_group": "P-4m2", "cell": {"a": 4.281, "c": 11.717}, "sites": [["La", "2g", 0, 0.5, 0.2498], ["Ag", "1a", 0, 0, 0], ["Ag", "1b", 0.5, 0.5, 0], ["Ag", "2g", 0, 0.5, 0.637], ["Zn", "1c", 0.5, 0.5, 0.5], ["Zn", "2g", 0, 0.5, 0.8617], ["Al", "1d", 0, 0, 0.5]]}}, "notes_on_the_results": {"notes": ["DFT reaches this structure both by itself and after a learned potential has taken the relaxation's first steps. No distortion of lower symmetry was looked for, except any that an order of spins or orbitals brings, so the crystal may be unstable against one.", "No lower state came from starting with parallel or opposed spins."]}, "run_times": {"relaxation_and_ground_state": ["The learned potential PET-MAD, first guess at the structure, which DFT may not use (10 atoms): 16 s on 4 vCPUs (AMD EPYC).", "r²SCAN single point, 10 runs: from 16 s (10 atoms, 144 k-points, light settings) to 53 s (20 atoms, 72 k-points, spin-polarised, light settings) on 4 vCPUs (AMD EPYC), summing to 4.8 min.", "r²SCAN single point, 2 runs (20 atoms, 72 k-points, spin-polarised, light settings): 26 to 38 s each on 16 vCPUs.", "r²SCAN relaxation, 2 runs (10 atoms, 196 k-points): 14 s (6 steps) and 16 s (7 steps) on 16 vCPUs (AMD EPYC).", "r²SCAN relaxation (10 atoms, 100 k-points, 4 steps): 21 s on 4 vCPUs (AMD EPYC).", "r²SCAN single point with band energies (10 atoms, 256 k-points, bands at 121 k-points): 15 s on 16 vCPUs (Intel Xeon).", "Together these used 51 vCPU-minutes."]}}